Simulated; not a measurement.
{"formula": "CaLaSn", "space_group": "I4/mmm", "property": "electron–phonon coupling and superconductivity", "method": {"name": "An attempt at harmonic phonons and their coupling to the electrons by linear response in PBEsol, with spin–orbit coupling, and then at the isotropic Eliashberg equations, with an assumed μ* of 0.13, the conventional value (arXiv:cond-mat/9604124), which we take at the phonons' root mean square energy", "program": "dft"}, "notes": ["The second relaxation has no spin–orbit coupling.", "It's in PBEsol since we don't run r²SCAN's linear response with spin–orbit coupling."], "caution": "Some of these results are doubtful; see the notes after them.", "values": {"electron_phonon_coupling_lambda": null, "superconducting_temperature_K": null}, "structure": {"cell": {"a": 4.79, "c": 17.477}, "sites": [["Ca", "4c", 0, 0.5, 0], ["La", "4e", 0, 0, 0.1743], ["Sn", "4e", 0, 0, 0.3637]], "relaxed_in": "r²SCAN", "starting_structure": "a guess, made by putting other elements into another crystal's structure, and relaxing or resizing it with learned potentials"}, "ground_state": {"method": "r²SCAN", "program": "dft", "energy_above_hull_meV_per_atom": 0, "magnetic_order": "none"}, "notes_on_the_results": {"notes": ["No value is given. It is a semimetal or a poor metal, with a plasma energy of 1.0 eV in PBEsol, whose few carriers depend too much on the functional and the mesh.", "The run's numbers follow all the same. They may be far off.", "The DFT code relaxed the crystal again in PBEsol, where its volume is 4.4% smaller. Linear response gave its harmonic phonons and their coupling to the electrons, with spin–orbit coupling, on a mesh that stands for a supercell 13 Å wide. The electrons' smearing of 0.4 eV, with which the phonons were calculated, can hide a weak charge-density wave. For the sums over the Fermi surface, the phonons and their coupling were interpolated onto a much denser mesh.", "Coupling: λ = 0.11, with 0.29 states per eV per atom at PBEsol's Fermi level. The phonons that couple have a logarithmic mean of 9.9 meV and a root mean square of 11.4 meV, so λ⟨ω²⟩ = 14 meV². That product goes inversely as the mass of the atoms that move, so it weighs light atoms most, and compares the strength of scattering only between crystals of like masses. The highest phonon is 28.5 meV.", "Phonons under 9.8 meV give half of λ. By wavevector, the 20% of the zone that couples most strongly gives half. The three lowest of the 18 branches give 30%. By the atoms that move, Ca gives 0.02, La gives 0.05 and Sn gives 0.04.", "Transition: the isotropic Eliashberg equations give none down to 0.1 K with an assumed repulsion of μ* = 0.13, or even 0.10.", "The coupling makes the electrons 1 + λ = 1.11 times as heavy, and with that their heat capacity over the temperature is γ = 2.27 mJ/(mol K²) per formula unit. The bands alone give a plasma energy of E = 1.0 eV and a Fermi speed of v = 0.20 × 10⁶ m/s, in the mean over directions. With no isotropic transition, no gap, penetration depth or coherence length is given.", "With an eighth of the points on the mesh for the Fermi surface, λ comes out within 1%. The density of states on the mesh for the Fermi surface is 5% above the converged one, so λ is probably about as much too high. The figure that is given for the states at the Fermi level is the converged one, and not the mesh's. The phonons' own mesh wasn't refined. The phonons were calculated directly at none of the wavevectors that would double the primitive cell, so an instability there could be missed."], "on_the_method": {"known_error": "In our tests on 11 heavy superconductors it gave 0.4 to 3.4 times the measured transition temperatures, and typically 0.8 times. Those runs had passed the checks that this one failed."}}, "run_times": {"this_property": ["PBEsol single point, 2 runs (6 atoms): 9 s (75 k-points) and 16 s (512 k-points) on 4 vCPUs (Intel Xeon).", "PBEsol relaxation (6 atoms, 243 k-points, 5 steps): 25 s on 4 vCPUs (Intel Xeon).", "PBEsol+SOC DFPT electron–phonon coupling with its ground state, Boltzmann resistivity and Eliashberg equations (6 atoms, 243 k-points, 9-point q-mesh, 1,944-point fine k- and q-mesh): 60 min on 60 vCPUs (Intel Xeon).", "Together these used 60 vCPU-hours."]}}